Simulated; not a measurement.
{"fragment": "CF4", "formula": "CF4", "face": "Rh(111)", "about": "Part of a network of reactions for the thermal atomic layer deposition of Rh on itself. The slab was cut from the crystal at rev-vdW-DF2's lattice (a = 3.811 Å), and is 6.6 Å thick, with its lowest 50% of atoms held. In rev-vdW-DF2's tests of this slab with Cl, CO and an adatom, a finer k-mesh than the energies' moved an energy of adsorption by up to 0.01 eV (0.6%), a wider cell (where the site was the same) by 0.04 eV (2.1%), and more held layers by 0.06 eV (3.0%), where the percentages are of those energies' mean size. The clean slab has no moment in rev-vdW-DF2, but r²SCAN+rVV10 has a magnetic state that is 3 meV an atom lower, which isn't used.", "method": "Plane-wave PAW DFT. rev-vdW-DF2 made the structures and vibrations, from starts that learned potentials proposed, and r²SCAN+rVV10, optB88-vdW and RPBE are single points on those structures. optB88-vdW is close kin to rev-vdW-DF2, so their agreement shows little, and RPBE has no dispersion, so it binds large fragments too weakly. A star marks what is adsorbed. Each fragment is alone in its cell on a clean face, where a film that grows is crowded and rough. Energies are electronic, with no zero-point energy unless they say so. The slab is Rh64, with its lowest 32 atoms held, in a cell of 1.01 nm² by 25 Å, with a dipole correction. Its k-mesh is 2×2 shifted for structures and 3×3 shifted for energies, which are extrapolated from a Gaussian smearing of 0.2 eV. Each energy had a search for lower electronic states. rev-vdW-DF2's also tested for a magnet, and the other methods have spin only where it found one. Free molecules and solids were relaxed in rev-vdW-DF2 too, in cells and meshes of their own, and each method has one cutoff for them and the slab. Atoms count as bonded within 1.22 times the sum of their covalent radii plus 0.1 Å, and hollows of different stacking aren't told apart. Wavenumbers are with the slab held still, so by the reduced mass the stretch of a bond to one of its atoms is too low, by up to about half where that atom is much the lighter.", "search": "The learned potential PET-MAD relaxed 112 starts, which were made by docking it at random sites. It then tried 96 changes to the lowest. Another learned potential relaxed 144 more starts. DFT relaxed 5 of the proposed structures.", "known_errors": ["Against 9 binding energies of H, O and small molecules on Ru, Rh and Ir, derived from measurements, the mean absolute error was 0.33 eV (29% of the mean size) in rev-vdW-DF2, 0.49 (43%) in r²SCAN+rVV10, 0.33 (29%) in optB88-vdW and 0.29 (25%) in RPBE. In rev-vdW-DF2, all of them were too strong. RPBE's error is mostly that of NH₃ and two alkanes, which it binds too weakly or not at all. In rev-vdW-DF2, 7 differences between them of over 0.2 eV (0.61 on average) were 25% off, and 100% had the right sign. So rev-vdW-DF2 missed our pass mark (0.2 eV and 25%, with differences under 50% off and 85% right in sign). Trends between faces are barely tested. No measured case had a halogen, a precursor or a large ligand, or was on Mo or a compound.", "A random 75 early fragments were searched again, about three times as hard and from another seed. In rev-vdW-DF2 that found a state over 0.1 eV lower (3% of a mean formation energy) in 6 of them, by at most 0.8 eV. The larger ones among them had had about 50 to 65 starts on PET-MAD, where later ones have 112."], "adsorption_energy_eV": {"reaction": "CF4(g) → CF4*", "rev-vdW-DF2": -0.16, "r²SCAN+rVV10": -0.25, "optB88-vdW": -0.23, "RPBE": 0.08, "range": "0.33 eV, 183% of their mean size (0.09 eV without RPBE)", "signs": "differ, but only by RPBE's"}, "formation_energy_eV": {"reaction": "4 HF(g) + CH4(g) → CF4* + 4 H2(g)", "rev-vdW-DF2": 2.35, "r²SCAN+rVV10": 2.28, "optB88-vdW": 2.23, "RPBE": 3.06, "range": "0.83 eV, 33% of their mean size (0.12 eV without RPBE)", "signs": "agree"}, "desorption": {"about": "Whole, by detailed balance with an ideal gas, assuming that every collision sticks with no barrier, on 15 sites a nm². It may react sooner. The adsorbate's atoms vibrate harmonically on a rigid slab, with imaginary modes and those under 50 cm⁻¹ raised to that, which understates the entropy of what is loosely bound.", "°C": [200, 300, 400], "rev-vdW-DF2_zero_point_change_on_adsorbing_eV": 0.02, "free_energy_of_adsorption_at_10_Pa_eV": {"rev-vdW-DF2": [0.89, 1.09, 1.29], "r²SCAN+rVV10": [0.8, 1.0, 1.2], "optB88-vdW": [0.81, 1.02, 1.21]}, "log10_rate_constant_per_s": {"rev-vdW-DF2": [13.4, 13.5, 13.5], "r²SCAN+rVV10": [12.4, 12.7, 12.8], "optB88-vdW": [12.6, 12.8, 13.0], "range": [1.0, 0.8, 0.7]}, "unbound_at_this_structure_or_too_weakly_bound_for_a_rate_in": ["RPBE"]}, "in_rev-vdW-DF2": {"bonded": "no bond to the slab", "bonds_to_the_slab_Å": "none, and the nearest contact is 3.44 Å", "own_bonds_Å": {"F1–C2": 1.34, "C2–F3": 1.34, "C2–F4": 1.34, "C2–F5": 1.33}, "bader_charge_e": -0.04, "bader_charges_e": {"F1": -0.63, "C2": 2.46, "F3": -0.63, "F4": -0.63, "F5": -0.61}, "work_function_eV": {"clean": 5.43, "with_it": 5.34}, "largest_move_of_a_slab_atom_Å": 0.0, "wavenumbers_cm-1": "2 9 14 31 35 36 411 411 596 596 596 863 1166 1167 1189", "structure_Å": "F1 0.00 0.00 3.43; C2 0.00 -1.26 3.88; F3 -1.10 -1.89 3.44; F4 1.08 -1.89 3.43; F5 0.01 -1.26 5.21"}, "run_times": ["a search for a fragment's poses with the learned potential PET-MAD (69 atoms): 358 s on 16 vCPUs (AMD EPYC).", "relaxations with a learned potential, and not DFT (69 atoms): 15 s on one shared H100.", "rev-vdW-DF2 relaxation of a slab, 6 runs (64 to 69 atoms): 27 to 184 s each on 16 vCPUs (AMD EPYC).", "rev-vdW-DF2 single point on a slab, with a search for lower electronic states, 3 runs (64 to 69 atoms): 18 to 295 s each on 16 vCPUs (AMD EPYC).", "r²SCAN+rVV10 single point on a slab, with a search for lower electronic states, 2 runs (64 to 69 atoms): 101 to 240 s each on 16 vCPUs (AMD EPYC, Intel Xeon).", "optB88-vdW single point on a slab, with a search for lower electronic states, 2 runs (64 to 69 atoms): 40 to 67 s each on 16 vCPUs (AMD EPYC, Intel Xeon).", "RPBE single point on a slab, with a search for lower electronic states, 2 runs (64 to 69 atoms): 29 to 42 s each on 16 vCPUs (AMD EPYC).", "rev-vdW-DF2 force constants of an adsorbate by finite differences in the DFT code (69 atoms): 556 s on 16 vCPUs (Intel Xeon)."]}